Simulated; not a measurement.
{"formula": "Zr4Cu3P8", "space_group": "P-4m2", "property": "Bader charges", "method": {"name": "r²SCAN, with Bader's analysis of the density", "program": "our DFT code", "known_error": "In our tests on over 100 crystals, our DFT code's and VASP's mean charges of an element differed by 0.01 e in the median, and by about 0.3 e at most, in perchlorates, where our DFT code's match a calculation with all the electrons."}, "notes": ["Sites are numbered by element in the order of the structure's list, and are given only where an element's atoms differ by 0.05 e or more.", "A Bader charge is not an oxidation state: in a salt it's usually smaller, and in an alloy it also counts how the atoms share the space.", "Our own script averages the atoms' charges, and gives any maximum of the density on a bond between two like atoms of a non-metal or metalloid to those atoms.", "Electrons between the atoms, as in an electride, count as an atom's unless the density has a maximum there."], "structure": {"cell": {"a": 3.578, "c": 18.399}, "sites": [["Zr", "2g", 0, 0.5, 0.1444], ["Zr", "2g", 0, 0.5, 0.6334], ["Cu", "1a", 0, 0, 0], ["Cu", "1b", 0.5, 0.5, 0], ["Cu", "1c", 0.5, 0.5, 0.5], ["P", "2e", 0, 0, 0.2548], ["P", "2f", 0.5, 0.5, 0.2545], ["P", "2g", 0, 0.5, 0.4212], ["P", "2g", 0, 0.5, 0.9126]], "relaxed_in": "r²SCAN", "starting_structure": "a calculated one, made by putting other elements into a structure from the Materials Project or the Crystallography Open Database and relaxing it with the learned potential PET-OMat"}, "values": {"mean_charges_e": {"Zr": 1.77, "Cu": 0.18, "P": -0.95}, "charges_of_unlike_sites_e": {"P1": -0.68, "P2": -0.7, "P3": -1.2, "P4": -1.23}, "mean_basin_volumes_Å3": {"Zr": 12.9, "Cu": 11.8, "P": 18.6}}, "ground_state": {"method": "r²SCAN", "program": "our DFT code", "energy_above_hull_meV_per_atom": 25, "magnetic_order": "none"}, "run_times": {"this_property": ["Our DFT code, r²SCAN single point with Bader charges (15 atoms, 392 k-points): 68 s on 4 vCPUs (AMD EPYC)."]}}